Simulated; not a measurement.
{"formula": "CoPO3F·3H2O", "space_group": "P-1", "property": "surface energy and band edges", "of": {"face": "(1 0 1)", "termination": "2 H (out of OH2), with O at 0.42 Å, FH at 0.56 Å, O (out of OH2) at 0.80 Å and OH at 0.95 Å beneath it as cut"}, "method": {"name": "r²SCAN+U+rVV10 (U = 2.3 eV on Co) on a slab, with HSE06 for the band edges that are marked so", "program": "dft", "known_error": "Magnets with a gap are untested, and on ten faces of other crystals ionisation energies were on average 0.8 eV too low in r²SCAN and 0.4 eV off in HSE06, and up to 1.7 and 1.1 too low. No slab in those tests had a U."}, "notes": ["The slab was started in the crystal's magnetic order, and no other was tried at the face.", "Layers, chains or molecules can stay where the learned potential left them, with forces under the limit, so the outer atoms' moves are unsure.", "The moments are sizes, for each element's outermost atoms, however deep those lie. Each is within a sphere whose radius is about 0.4 of its atom's shortest bond, so a change in that bond at the face changes the value by that alone.", "The cut isn't flat, but goes round some atoms.", "The cut breaks 3.0 Co–O (2.10 Å) bonds per nm², besides 6.1 H···O (1.66 to 2.14 Å) hydrogen bonds, for the two new faces together.", "The slab is bare and stoichiometric. A learned potential (PET-OMat) chose its cut and starting positions, from which r²SCAN+U+rVV10 relaxed it, with its middle held. A reconstruction may have been missed.", "The remaining notes are on the crystal's structure and ground state.", "In our tests on oxides, the gap in r²SCAN with a U missed measured ones by 0.5 eV on average, and was about as often too wide as too narrow.", "r²SCAN+U+rVV10 can choose the wrong magnetic order, or give one to a crystal that really has none."], "caution": "Some of these results are doubtful; see the notes after them.", "structure": {"cell": {"a": 4.742, "b": 5.565, "c": 10.159, "alpha": 96.27, "beta": 99.59, "gamma": 92.11}, "sites": [["Co", "1a", 0, 0, 0], ["Co", "1f", 0.5, 0, 0.5], ["H", "2i", 0.0082, 0.7567, 0.3978], ["H", "2i", 0.0299, 0.1952, 0.3833], ["H", "2i", 0.1425, 0.5378, 0.9018], ["H", "2i", 0.2335, 0.5535, 0.4208], ["H", "2i", 0.2548, 0.1773, 0.2864], ["H", "2i", 0.3623, 0.746, 0.8882], ["P", "2i", 0.4332, 0.173, 0.8068], ["O", "2i", 0.1606, 0.7109, 0.8909], ["O", "2i", 0.1922, 0.7195, 0.4517], ["O", "2i", 0.2212, 0.2335, 0.8992], ["O", "2i", 0.2313, 0.2292, 0.3802], ["O", "2i", 0.2959, 0.121, 0.6592], ["O", "2i", 0.3631, 0.02, 0.1511], ["F", "2i", 0.3756, 0.5859, 0.1836]], "relaxed_in": "r²SCAN+U+rVV10 (U = 2.3 eV on Co)", "starting_structure": "a calculated one from the Materials Project", "slab": {"atoms": 150, "thickness_A": 19.9, "surface_cell": {"a": 5.57, "b": 11.91, "gamma": 94.5}}}, "values": {"surface_energy_J_per_m2": 0.39, "ionisation_energy_eV": 6.24, "electron_affinity_eV": 2.7, "ionisation_energy_hse06_eV": 6.72, "electron_affinity_hse06_eV": 2.06, "gap_at_face_eV": 3.54, "tensile_surface_stress_averaged_over_directions_N_per_m": 0.4, "outer_atoms_move_out_from_slab_middle_A": {"H": {"least": -0.85, "greatest": 0.04}}, "moment_within_spheres_of_topmost_atoms_μB": {"Co": 2.62}, "their_moment_within_spheres_in_the_crystal_μB": {"Co": 2.65}}, "ground_state": {"method": "r²SCAN+U+rVV10", "program": "dft", "energy_above_hull_meV_per_atom": 3, "magnetic_order": "ferrimagnetic"}, "notes_on_the_results": {"notes": ["Relaxing moves H atoms by up to 1.6 Å, so the values are of a face that has rearranged, and may no longer end as it was cut.", "In HSE06 the crystal and the slab may have their open shells in different states, so its band edges are less sure.", "In the slab's middle, the orbitals that have a U started from the crystal's own filling. Near its faces they went on from a thinner slab's, which had started from that too. The free atoms were slightly shaken. Some or all of the outer Co ions ended in another filling than the crystal's. The outer ions' other fillings weren't searched, and one may lie lower.", "Another cut of this face gives 0.39 J/m².", "The remaining notes are on the crystal's structure and ground state.", "Its opposed Co moments are equal, as in an antiferromagnet, and it counts as ferrimagnetic only because no symmetry relates their sites."]}, "run_times": {"this_property": ["The learned potential PET-OMat, first guess at the structure, which DFT may not use (30 atoms): 17 s on 4 vCPUs (AMD EPYC).", "The learned potential PET-OMat, screening and relaxations of candidate slabs, 4 runs: from 3.2 min (at most 96 atoms, 1 face) to 7.6 min (at most 96 atoms, 12 faces) on 16 vCPUs, summing to 24 min.", "r²SCAN+U+rVV10 relaxation in a fixed cell, 13 runs (spin-polarised): from 31 s (30 atoms, 42 k-points, 6 steps) to 11 min (150 atoms, 6 k-points, cell with vacuum, 8 steps) on 16 vCPUs (AMD EPYC), summing to 49 min.", "r²SCAN+U+rVV10 single point, 18 runs (spin-polarised): from 10 s (30 atoms, 50 k-points) to 2.1 min (150 atoms, 8 k-points, cell with vacuum) on 16 vCPUs (AMD EPYC), summing to 15 min.", "r²SCAN+U+rVV10 single point with band energies, 7 runs (spin-polarised): from 9 s (30 atoms, 24 k-points, bands at 1 k-point) to 4.7 min (150 atoms, 8 k-points, bands at 22 k-points, cell with vacuum) on 16 vCPUs (AMD EPYC), summing to 19 min.", "HSE06 single point with band energies (30 atoms, 24 k-points, bands at 3 k-points, spin-polarised): 62 s on 16 vCPUs (AMD EPYC).", "HSE06 single point, 5 runs (spin-polarised, cell with vacuum): from 2.8 min (60 atoms, 6 k-points) to 8.9 min (90 atoms, 6 k-points) on 16 vCPUs (AMD EPYC), summing to 28 min.", "Together these used 36 vCPU-hours.", "These runs were for 5 cuts of its faces together."]}}